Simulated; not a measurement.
{"step": "Ru(CH2CHCHCH2)* + O* → Ru(CH2CHCHCH)* + OH*", "face": "Ru(10-15)", "about": "Part of a network of reactions for the thermal atomic layer deposition of Ru on itself. The slab was cut from the crystal at rev-vdW-DF2's lattice (a = 2.711, c = 4.276 Å), and is 7.2 Å thick, with its lowest 50% of atoms held. It has narrow (0001) terraces, between steps of both close-packed sorts. In rev-vdW-DF2's tests of this slab with Cl, CO and an adatom, a finer k-mesh than the energies' moved an energy of adsorption by up to 0.01 eV (0.6%), a wider cell (where the site was the same) by 0.01 eV (0.6%), and more held layers by 0.13 eV (7.0%), where the percentages are of those energies' mean size.", "method": "Plane-wave PAW DFT in our DFT code. rev-vdW-DF2 made the structures and vibrations, from starts that learned potentials proposed, and r²SCAN+rVV10, optB88-vdW and RPBE are single points on those structures. optB88-vdW is close kin to rev-vdW-DF2, so their agreement shows little, and RPBE has no dispersion, so it binds large fragments too weakly. A star marks what is adsorbed. Each fragment is alone in its cell on a clean face, where a film that grows is crowded and rough. Energies are electronic, with no zero-point energy unless they say so. The slab is Ru80, with its lowest 40 atoms held, in a cell of 1.35 nm² by 25 Å, with a dipole correction. Its k-mesh is 2×2 shifted for structures and 3×3 for energies, which are extrapolated from a Gaussian smearing of 0.2 eV. Each energy had a search for lower electronic states. rev-vdW-DF2's also tested for a magnet, and the other methods have spin only where it found one. Wavenumbers are with the slab held still, so by the reduced mass the stretch of a bond to one of its atoms is too low, by up to about half where that atom is much the lighter. Reactants and products are each at their lowest found, and apart, from runs that aren't among those timed here. Atoms count as bonded within 1.22 times the sum of their covalent radii plus 0.1 Å, and hollows of different stacking aren't told apart.", "search": "The learned potential PET-MAD began 18 scans and 40 guesses with the bonds half made, and refined the lowest, which it also tried at 24 other places. Another learned potential climbed from 32 copies of the lowest tops. DFT tried 3 of the lowest paths, and a lower one may exist. Moves between sites and conformers are taken to be faster than the step. One calculator jumped between all these structures, which is the likely cause of any warning on its trajectory's energy.", "known_errors": ["Against 15 barriers of small molecules on Ru, Rh, Ir and NiAl, derived from measurements (three are those of functionals that match molecular beams, one of them RPBE), the mean absolute error was 0.41 eV (46% of the mean size) in rev-vdW-DF2, 0.50 (55%) in r²SCAN+rVV10, 0.35 (39%) in optB88-vdW and 0.16 (18%) in RPBE. On average rev-vdW-DF2 put the 7 from the gas 0.56 eV (77%) too low, the 5 splittings on the surface 0.29 eV (31%) too low and the 3 recombinations 0.28 eV (22%) too high. In rev-vdW-DF2, 29 differences between them of over 0.2 eV (0.87 on average) were 58% off, and 86% had the right sign. So rev-vdW-DF2 missed our pass mark (0.2 eV and 25%, with differences under 50% off and 85% right in sign). RPBE met it. Trends between faces are barely tested. No measured case had a halogen, a precursor or a large ligand, or was on Mo or a silicide.", "In all 26 whole reactions that were checked against tabulated enthalpies (of metal halides, carbonyls and RuO₄), all four methods put the way from the gaseous precursor to the film too far uphill, by a mean 1.6 to 1.9 eV a molecule (47% to 57% of the mean size). Their spread doesn't show this error, and how it's shared among the steps is unknown.", "A random 162 steps were searched again on PET-MAD alone, about three times as hard and from another seed. In rev-vdW-DF2 its top was over 0.1 eV lower (about 14% of a typical barrier) in 24, and that much higher in 11. Only 10 of the lower ones were converged saddles that lead to the products, and those were at most 0.5 eV lower.", "As a test of the program alone, VASP made r²SCAN+rVV10 single points on the same structures for 1099 steps of smaller fragments without spin. Its barriers differed from our DFT code's by a mean 0.004 eV (0.6% of their mean size), and by at most 0.03."], "outcome": "The top is a saddle that was converged on DFT's forces, with a negative curvature along its mode. DFT relaxations from its two sides gave the structures before and after it. Those could stop at 0.05 eV/Å, so either may be a shelf and no true minimum.", "top_above_the_reactants_eV": {"rev-vdW-DF2": 1.88, "r²SCAN+rVV10": 2.03, "optB88-vdW": 1.88, "RPBE": 1.8, "range": "0.23 eV, 12% of their mean size (0.15 eV without RPBE)"}, "reaction_energy_eV": {"rev-vdW-DF2": 0.12, "r²SCAN+rVV10": 0.08, "optB88-vdW": 0.16, "RPBE": 0.11, "range": "0.08 eV, 68% of their mean size (0.08 eV without RPBE)", "signs": "agree"}, "rates": {"about": "By transition-state theory, at kT/h over the highest in free energy of the top and the two sides, with no tunnelling, diffusion or count of equivalent paths. Where two fragments meet, a constant is per site, and is to be multiplied by both coverages. The adsorbate's atoms vibrate harmonically on a rigid slab, with imaginary modes and those under 50 cm⁻¹ raised to that, which understates the entropy of what is loosely bound.", "°C": [200, 300, 400], "forward": {"rev-vdW-DF2_zero_point_change_to_the_top_eV": -0.13, "rev-vdW-DF2_prefactor_over_the_top_at_300_°C_per_s": "1.3e+13", "log10_rate_constant_per_s": {"rev-vdW-DF2": [-5.5, -2.2, 0.1], "r²SCAN+rVV10": [-7.1, -3.5, -1.0], "optB88-vdW": [-5.5, -2.2, 0.1], "RPBE": [-4.7, -1.5, 0.7], "range": [2.4, 2.0, 1.7], "range_without_RPBE": [1.6, 1.3, 1.1]}}, "backward": {"rev-vdW-DF2_zero_point_change_to_the_top_eV": -0.13, "rev-vdW-DF2_prefactor_over_the_top_at_300_°C_per_s": "1.3e+13", "log10_rate_constant_per_s": {"rev-vdW-DF2": [-4.3, -1.2, 1.0], "r²SCAN+rVV10": [-6.4, -2.9, -0.5], "optB88-vdW": [-3.8, -0.8, 1.3], "RPBE": [-3.5, -0.6, 1.5], "range": [2.9, 2.3, 2.0], "range_without_RPBE": [2.6, 2.1, 1.8]}}}, "in_rev-vdW-DF2": {"apart": {"Ru(CH2CHCHCH2)*": "Ru to 5 Ru; C to 2 Ru (×2); C to 1 Ru (×2)", "O*": "O to 2 Ru", "Ru(CH2CHCHCH)*": "Ru to 5 Ru; C to 2 Ru (×2); C to 1 Ru (×2)", "OH*": "O to 2 Ru"}, "along_the_path": {"before": {"eV_against_the_top_on_the_structures_mesh": -1.21, "parting_C2–H4_Å": 1.1, "forming_H4–O12_Å": 2.64, "bonded": "Ru to 5 Ru; C to 1 Ru (×2); O to 2 Ru"}, "top": {"eV_against_the_top_on_the_structures_mesh": 0.0, "parting_C2–H4_Å": 1.51, "forming_H4–O12_Å": 1.3, "bonded": "Ru to 5 Ru; C to 2 Ru; H to 1 Ru; C to 1 Ru; O to 2 Ru"}, "after": {"eV_against_the_top_on_the_structures_mesh": -1.34, "parting_C2–H4_Å": 3.07, "forming_H4–O12_Å": 0.97, "bonded": "Ru to 5 Ru; C to 3 Ru; C to 1 Ru (×2); O to 2 Ru"}}, "at_the_top": {"bonds_to_the_slab_Å": {"Ru1–Ru(s)": [2.53, 2.6, 2.6, 2.6, 2.71], "C2–Ru(s)": [2.15, 2.23], "H4–Ru(s)": [1.85], "C5–Ru(s)": [2.27], "O12–Ru(s)": [1.96, 2.08]}, "own_bonds_Å": {"C2–C5": 1.43, "Ru1–C7": 2.26, "C5–C7": 1.45, "Ru1–C9": 2.15, "C7–C9": 1.42}, "bader_charge_e": -0.88, "bader_charges_e": {"Ru1": 0.15, "C2": -0.38, "C5": -0.09, "C7": -0.09, "C9": -0.16, "O12": -0.91}, "work_function_eV": {"clean": 4.87, "with_it": 4.61}, "d_band_centre_of_the_bonded_atoms_when_clean_eV": -1.41, "largest_move_of_a_slab_atom_Å": 0.15, "wavenumbers_cm-1": "1638i 53 94 109 132 148 162 231 297 312 346 387 435 454 510 537 651 738 835 866 870 899 949 1067 1176 1201 1224 1287 1404 1452 1498 2996 2999 3014 3033 3095", "structure_Å": "Ru1 0.00 0.00 0.62; C2 2.36 3.03 1.65; H3 3.38 3.13 2.03; H4 1.83 4.44 1.79; C5 1.63 1.92 2.16; H6 2.17 1.22 2.82; C7 0.20 1.72 2.08; H8 -0.40 2.56 1.71; C9 -0.45 0.58 2.63; H10 0.10 -0.09 3.29; H11 -1.53 0.62 2.80; O12 1.49 5.65 1.45; Ru(s) -0.15 1.38 -1.49; Ru(s) 0.14 -1.45 -1.53; Ru(s) -2.24 -0.26 -0.67; Ru(s) 2.09 1.59 -0.04; Ru(s) 2.23 -1.13 -0.10; Ru(s) 1.82 4.24 -0.05; Ru(s) 1.53 6.92 -0.05"}}, "run_times": ["a search for a fragment's poses with the learned potential PET-MAD (91 atoms): 850 s on 16 vCPUs (AMD EPYC).", "a search for a step's saddles with the learned potential PET-MAD (92 atoms): 1,188 s on 16 vCPUs (Intel Xeon).", "rev-vdW-DF2 search for a saddle and its ends in our DFT code, with the learned potential PET-MAD choosing the steps (92 atoms): 3,340 s on 16 vCPUs (Intel Xeon).", "rev-vdW-DF2 relaxation of a slab in our DFT code (80 atoms): 45 s on 16 vCPUs (AMD EPYC).", "rev-vdW-DF2 single point on a slab in our DFT code, with a search for lower electronic states, 3 runs (80 to 92 atoms): 31 to 627 s each on 16 vCPUs (AMD EPYC, Intel Xeon).", "r²SCAN+rVV10 single point on a slab in our DFT code, with a search for lower electronic states, 2 runs (80 to 92 atoms): 170 to 372 s each on 16 vCPUs (AMD EPYC).", "optB88-vdW single point on a slab in our DFT code, with a search for lower electronic states, 2 runs (80 to 92 atoms): 45 to 82 s each on 16 vCPUs (AMD EPYC).", "RPBE single point on a slab in our DFT code, with a search for lower electronic states, 2 runs (80 to 92 atoms): 39 to 79 s each on 16 vCPUs (AMD EPYC, Intel Xeon).", "searches for saddles and their ends with a learned potential, and not DFT (92 atoms): 19 s on one shared H100.", "rev-vdW-DF2 force constants of an adsorbate by finite differences in our DFT code, 2 runs (92 atoms): 1,001 to 1,102 s each on 16 vCPUs (AMD EPYC)."]}